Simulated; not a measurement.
{"subject": "A step of wet etching: the Si–O bond of Si(CH₃)₃–OSi(OH)₃, attacked in water by water, helped by HF, with 3 further water molecules", "context": "The cluster is a free molecule that stands for one site of a silylated oxide or low-k film, with no lattice to hold it. The etchant is met in dilute HF. Clusters and etchants are crossed systematically, so this needn't be a workable etch, and one step's rate isn't a film's etch rate.", "cluster_smiles": "C[Si:1](C)(C)[O:2][Si](O)(O)O", "etchant_smiles": "[OH2:3].F", "numbered_atoms": "1 is the centre, 2 leaves it, and 3 or an atom like it attacks. Protons on N, O, S and halogens are free to move, so the names are of the starting forms.", "total_charge": 0, "method": {"search": "A learned potential (OrbMol-v2), with a correction for the solvent that we fitted to DFT, searched at random for the complexes, intermediates and saddles, with protons passing directly or by way of the other molecules. It kept only paths on which the named etchant breaks the named bond, though a water may bind the centre too, and which leave the cluster's other bonds whole. So an attack by another of the molecules, on another bond or on a capping group may be faster. Most of that search ran on a quicker network that we taught to copy the potential, which then refined the lowest. All structures are closed shells, so no path by way of radicals, or of the solid's own electrons and holes, was searched.", "structures_and_vibrations": "B3LYP-D4 in PySCF, in a C-PCM continuum of water with SMD's radii (but at least 2 Å for metals), then converged the lowest candidates, followed each saddle downhill to both its ends by relaxations in short steps, and gave the vibrations, by differences of its forces. Its basis is def2-SVP on H to F, and def2-TZVP on heavier atoms without the main groups' f functions, with diffuse functions on N, chalcogens and halogens. Every structure, vibration and energy here is from DFT or beyond. ", "energies": "Final energies are single points by PySCF, in the def2-TZVPD basis with density fitting, in SMD's continuum of water at 25 °C, with SMD18's radii for Br and I and at least 2 Å for each metal. Elements past Kr have def2's scalar-relativistic core potentials, and there is no other relativity, no spin–orbit coupling and no counterpoise correction. The second continuum is C-PCM, with 1.2 times the van der Waals radii (1.32 Å for H, and at least 2.4 Å for metals) and no surface tensions. The values in a vacuum are on the same structures. There most ions with two or more negative charges don't bind their last electrons, which only the basis holds in. CCSD(T) is a composite estimate of its basis limit in a vacuum, with ωB97M-V's solvation energy added: Hartree–Fock in quadruple zeta, MP2's correlation extrapolated from triple and quadruple zeta (both by PySCF), and Psi4's DLPNO-CCSD(T) less its local MP2 in triple zeta, with its normal cut-offs, but for a tight one on pairs and looser ones on triples. The bases are jun-cc-pV(n+d)Z for H, B to F and Al to Cl, cc-pwCVnZ for the d block, and aug-cc-pwCVnZ less its highest diffuse shell for the heavier p block, with core potentials from Cu on. The d block's outer cores and the heavier p block's d shells are correlated, and other cores are frozen. On 14 small reactions of ours, the local approximation was 0.014 eV (0.6% of their mean size) from canonical CCSD(T) on average, and at most 0.04 eV (3%), and bound every complex a little too weakly. ωB97M-V was repeated in def2-QZVPPD, as a check of the basis. Psi4 repeated ωB97M-V as a second code, with PCMSolver's IEF-PCM on the same spheres, in the median of five tilings. It began from PySCF's orbitals in a small basis, and took from PySCF SMD's surface tensions and any core potentials' integrals.", "charges_and_bond_orders": "Charges, Wiberg's bond orders (both in intrinsic atomic orbitals) and frontier levels are ωB97M-V's in SMD. Atoms are numbered by their lines in that point's own structure, and angles are in degrees.", "free_energies": "A free energy adds to each method's energy the zero-point and thermal terms of a rigid rotor and harmonic oscillator, with Grimme's free-rotor entropy for soft modes, at 1 mol/L. Each state is the lowest arrangement that was found for it, with no symmetry number or entropy of conformers, so values are for one bond. Changes of conformer and of hydrogen bonds, the moves of protons away from an intermediate's centre or within the reactants' and products' complexes, and a metal's uptake of water are all taken to be fast.", "barriers_and_rates": "The barrier is the largest rise in free energy along the path, from the separate reactants, their complex, or any intermediate that is reached before that rise's top. B3LYP-D4, with estimated thermal terms, judges which minima off the path are so reached. But where such a minimum seemed deep enough to raise the barrier, and its way in lay within about 30 kJ/mol of that top, ωB97M-V at 25 °C settles it for all methods. Every method's barrier is along the path that is lowest by ωB97M-V, which needn't be its own lowest. Rates are Eyring's, with no tunnelling or recrossing. The continuum is that of pure water at 25 °C at every temperature, which is a rough stand-in for a hot or concentrated bath, and its own entropy is counted in the energy. Bringing molecules together costs a gas's entropy here, so a barrier from the separate reactants probably grows too fast with temperature, by roughly 15 kJ/mol in 100 K, and these rates give no reliable activation energy."}, "known_errors": "These calculations missed their check against measurements, in every method. On 31 measured rates of molecules in water, ωB97M-V's barriers are 13 kJ/mol (17%) off on average, which is over a hundredfold in rate. It orders 49 of 53 clearly different pairs of molecules' rates rightly, but its differences are about as far off as the measured ones are large. Against 19 etch rates of Si, Ge and their compounds, each taken as one site's barrier, it's 27 kJ/mol (30%) off, and orders only 16 of 21 clear pairs rightly, so it doesn't predict selectivities. Its 22 activation energies are 30 kJ/mol (51%) too low on average. No molecule tested an oxidation, fluoride's attack on Si, or any bond of Si or Ge but Si–O, and nothing tested HfO₂, ZrO₂, a low-k film or any III–V compound but AlN. For Si–O bonds, ωB97M-V's barriers are 13 kJ/mol (19%) too high on average for four methylsiloxanes with H₃O⁺ and OH⁻, but 30 (30%) too low against six etch rates of silica. Water's own path also runs in such a bath, so a barrier above water's doesn't mean that this etchant slows the step. In our own tests, three new searches in place of the one, with an earlier and less thorough way of following them up, moved 102 barriers by 4 kJ/mol (6%) on average, 13 of them by over 10, and by at most 26. Converging and vibrating the structures again in a triple-zeta basis on every atom moved 21 smaller cases' barriers by 1.2 kJ/mol (1.4%) on average, and by at most 4. The forces leave out the grid's response. Adding it, on a finer grid, moved 34 structures' free energies by 0.3 kJ/mol on average (0.4% of a typical barrier), and by at most 3.", "separate_reactants": {"about": "The zero of every level is the cluster alone at 1 mol/L, and the etchant together with its waters at 1 mol/L, each in the continuum.", "cluster": {"centre": "Si2", "centre's_charge": 1.6, "centre's_neighbours": [{"atoms": "Si2–O5", "group": "O(Si), which leaves", "length_ang": 1.676, "bond_order": 0.69, "charge": -1.01, "hydrogen_bonds_accepted": 0}, {"atoms": "Si2–C1", "group": "CH₃", "length_ang": 1.861, "bond_order": 0.84, "charge": -0.91, "angle_from_the_leaving_atom": 106}, {"atoms": "Si2–C3", "group": "CH₃", "length_ang": 1.864, "bond_order": 0.83, "charge": -0.92, "angle_from_the_leaving_atom": 108}, {"atoms": "Si2–C4", "group": "CH₃", "length_ang": 1.864, "bond_order": 0.83, "charge": -0.92, "angle_from_the_leaving_atom": 108}], "highest_filled_eV": -10.325, "lowest_empty_eV": 0.655, "imaginary_modes_counted_as_real_per_cm": ["32i"]}, "etchant_with_its_waters": {"molecules": "HF + 4 H₂O", "highest_filled_eV": -11.544, "imaginary_modes_counted_as_real_per_cm": ["13i"]}}, "mechanism": "direct: no adduct of the new group was found to lie on the path", "lowest_path_found": [{"point": "the reactants' complex", "molecules": "Si₂C₃H₁₂O₄ + F⁻ + H₃O⁺ + 3 H₂O", "free_energy_at_25_C_kJ_per_mol": {"ωB97M-V": 24.5, "PBE0-D3(BJ)": 18.7, "r²SCAN-D4": 11.8, "LC-ωPBE-D3(BJ)": 24.2}, "energy_without_thermal_terms_by_ωB97M-V_kJ_per_mol": -51.2, "centre": "Si2", "centre's_charge": 1.58, "centre's_neighbours": [{"atoms": "Si2–O5", "group": "O(Si), which leaves", "length_ang": 1.692, "bond_order": 0.67, "charge": -1.0, "hydrogen_bonds_accepted": 1}, {"atoms": "Si2–C1", "group": "CH₃", "length_ang": 1.861, "bond_order": 0.85, "charge": -0.9, "angle_from_the_leaving_atom": 106}, {"atoms": "Si2–C3", "group": "CH₃", "length_ang": 1.861, "bond_order": 0.84, "charge": -0.91, "angle_from_the_leaving_atom": 107}, {"atoms": "Si2–C4", "group": "CH₃", "length_ang": 1.863, "bond_order": 0.84, "charge": -0.91, "angle_from_the_leaving_atom": 108}]}, {"point": "saddle 1", "what": "Between the two ends of its descents, Si2–O13 forms, Si2–O5 breaks and H32 moves from F11 to O5.", "unstable_mode_per_cm": "67i", "that_mode_mostly_changes": ["Si2–O5"], "free_energy_at_25_C_kJ_per_mol": {"ωB97M-V": 103.8, "PBE0-D3(BJ)": 109.4, "r²SCAN-D4": 103.3, "LC-ωPBE-D3(BJ)": 108.1, "ωB97M-V in C-PCM": 117.8}, "energy_without_thermal_terms_by_ωB97M-V_kJ_per_mol": 32.4, "centre": "Si2", "centre's_charge": 1.52, "centre's_neighbours": [{"atoms": "Si2–O5", "group": "OH(Si), which leaves", "length_ang": 2.363, "bond_order": 0.18, "charge": -0.9, "hydrogen_bonds_accepted": 0}, {"atoms": "Si2–C1", "group": "CH₃", "length_ang": 1.863, "bond_order": 0.87, "charge": -0.88, "angle_from_the_leaving_atom": 88}, {"atoms": "Si2–C3", "group": "CH₃", "length_ang": 1.866, "bond_order": 0.88, "charge": -0.87, "angle_from_the_leaving_atom": 83}, {"atoms": "Si2–C4", "group": "CH₃", "length_ang": 1.861, "bond_order": 0.87, "charge": -0.89, "angle_from_the_leaving_atom": 85}, {"atoms": "Si2–O13", "group": "OH₂", "length_ang": 1.896, "bond_order": 0.43, "charge": -0.69, "hydrogen_bonds_accepted": 0, "angle_from_the_leaving_atom": 176}]}, {"point": "the products' complex", "molecules": "SiC₃H₁₀O + SiH₄O₄ + HF + 3 H₂O", "free_energy_at_25_C_kJ_per_mol": {"ωB97M-V": 39.3, "PBE0-D3(BJ)": 33.8, "r²SCAN-D4": 27.4, "LC-ωPBE-D3(BJ)": 42.7, "ωB97M-V in C-PCM": 44.8}, "energy_without_thermal_terms_by_ωB97M-V_kJ_per_mol": -28.2, "centre": "Si2", "centre's_charge": 1.59, "centre's_neighbours": [{"atoms": "Si2–O5", "group": "OH(Si), which leaves", "length_ang": 6.616, "bond_order": 0, "charge": -0.91, "hydrogen_bonds_accepted": 0}, {"atoms": "Si2–C1", "group": "CH₃", "length_ang": 1.864, "bond_order": 0.83, "charge": -0.92}, {"atoms": "Si2–C3", "group": "CH₃", "length_ang": 1.86, "bond_order": 0.85, "charge": -0.91}, {"atoms": "Si2–C4", "group": "CH₃", "length_ang": 1.864, "bond_order": 0.83, "charge": -0.92}, {"atoms": "Si2–O14", "group": "OH", "length_ang": 1.692, "bond_order": 0.69, "charge": -0.84, "hydrogen_bonds_accepted": 2}]}], "barrier": {"at_25_C_kJ_per_mol": {"ωB97M-V": 103.8, "PBE0-D3(BJ)": 109.4, "r²SCAN-D4": 103.3, "LC-ωPBE-D3(BJ)": 108.1, "ωB97M-V in C-PCM": 117.8}, "range_over_the_methods_kJ_per_mol": 14.5, "that_range_as_percent_of_ωB97M-V's_barrier": 14, "by_ωB97M-V_it_runs": "from the separate reactants to saddle 1", "its_parts_by_ωB97M-V_kJ_per_mol": {"energy_in_a_vacuum": 120.5, "the_continuum": -88.1, "zero_point_energy": 14.1, "thermal_enthalpy": -1.8, "minus_T_times_entropy": 59.1}, "the_same_rise_by_the_structures'_B3LYP-D4_kJ_per_mol": 110.6, "the_same_rise_in_repeats_kJ_per_mol": {"ωB97M-V/def2-QZVPPD": 107.0, "ωB97M-V by Psi4": 103.7}}, "rates": [{"celsius": 25, "barrier_by_ωB97M-V_kJ_per_mol": 103.8, "log10_of_the_rate_per_second_with_1_mol_per_L_of_etchant": {"ωB97M-V": -5.4, "PBE0-D3(BJ)": -6.4, "r²SCAN-D4": -5.3, "LC-ωPBE-D3(BJ)": -6.1, "ωB97M-V in C-PCM": -7.9}, "log10_of_the_dilute_rate_constant_from_the_separate_reactants_by_ωB97M-V_L_per_mol_s": -5.4}, {"celsius": 80, "barrier_by_ωB97M-V_kJ_per_mol": 115.2, "log10_of_the_rate_per_second_with_1_mol_per_L_of_etchant": {"ωB97M-V": -4.2, "PBE0-D3(BJ)": -5.0, "r²SCAN-D4": -4.1, "LC-ωPBE-D3(BJ)": -4.8, "ωB97M-V in C-PCM": -6.3}}], "net_reaction": {"about": "That bond's reaction with the neutral reagent, between separate molecules in the continuum with no explicit water, each at 1 mol/L but for water, which is pure. Against eight measured equilibria, ωB97M-V's net reactions are 28 kJ/mol (109%) too favourable for the four in which HF replaces a borate's OH, and 6 (47%) off on average for the rest.", "smiles": "C[Si](C)(C)O[Si](O)(O)O + O >> C[Si](C)(C)O + O[Si](O)(O)O", "free_energy_at_25_C_kJ_per_mol": {"ωB97M-V": 5.7, "PBE0-D3(BJ)": 6.3, "r²SCAN-D4": 4.5, "LC-ωPBE-D3(BJ)": 8.5, "CCSD(T)": 6.8, "ωB97M-V in C-PCM": 5.8}, "energy_without_thermal_terms_by_ωB97M-V_kJ_per_mol": 23.9}, "starts_in_the_search": 10250, "series": ["Si–OSi(OH)₃, with OH or CH₃ on the centre, in which what changes is the number of CH₃ groups on the centre", "Si(CH₃)₃–OSi(OH)₃ with each etchant"], "structures_ang": {"the separate cluster": ["C 0.528 1.488 2.069", "Si 0.647 0.422 0.548", "C 1.447 1.340 -0.864", "C 1.530 -1.180 0.903", "O -0.928 0.057 0.106", "Si -1.859 -0.747 -0.932", "O -2.754 -1.910 -0.203", "O -0.844 -1.360 -2.069", "O -3.027 0.198 -1.583", "H 0.018 0.955 2.888", "H -0.031 2.415 1.860", "H 1.535 1.771 2.421", "H 0.890 2.262 -1.099", "H 1.481 0.718 -1.773", "H 2.481 1.623 -0.605", "H 1.024 -1.739 1.708", "H 1.561 -1.822 0.007", "H 2.569 -0.990 1.221", "H -2.290 -2.606 0.285", "H -1.220 -1.874 -2.798", "H -2.757 0.979 -2.088"], "the reactants' complex": ["C 2.915 -0.127 -0.768", "Si 1.738 -1.355 -0.013", "C 1.998 -3.066 -0.698", "C 1.835 -1.340 1.848", "O 0.184 -0.861 -0.461", "Si -1.330 -0.955 0.134", "O -1.540 -2.532 0.534", "O -2.435 -0.531 -0.981", "O -1.417 0.033 1.442", "O -3.618 1.535 1.578", "F -3.123 1.990 -0.976", "O 0.228 2.232 1.153", "O -0.857 2.784 -1.142", "O 0.182 0.928 -2.631", "H 3.952 -0.375 -0.484", "H 2.699 0.894 -0.416", "H 2.854 -0.135 -1.868", "H 1.272 -3.777 -0.272", "H 1.882 -3.071 -1.795", "H 3.012 -3.429 -0.460", "H 1.663 -0.327 2.246", "H 1.091 -2.018 2.294", "H 2.835 -1.671 2.177", "H -2.389 -2.804 0.913", "H -2.725 0.420 -1.035", "H -2.259 0.553 1.589", "H -3.496 2.328 2.123", "H -3.525 1.840 0.640", "H 0.047 2.872 1.859", "H -0.294 1.428 1.386", "H -0.427 2.638 -0.230", "H 0.234 0.217 -1.955", "H -1.878 2.470 -1.066", "H -0.409 2.118 -1.768", "H 1.101 1.094 -2.895"], "saddle 1": ["C -1.980 1.090 -0.884", "Si -0.758 1.015 0.520", "C -0.944 -0.262 1.867", "C 0.847 1.927 0.274", "O 0.324 -0.748 -0.621", "Si -0.230 -2.259 -0.982", "O -1.858 -2.247 -1.123", "O 0.404 -2.756 -2.405", "O 0.084 -3.291 0.240", "O 3.078 -2.347 -2.406", "F 2.809 -0.886 -0.277", "O 2.294 -2.589 1.616", "O -1.544 2.407 1.541", "O -1.900 4.686 0.399", "H -2.956 0.689 -0.566", "H -2.129 2.142 -1.175", "H -1.645 0.533 -1.768", "H 0.038 -0.681 2.133", "H -1.394 0.165 2.776", "H -1.581 -1.093 1.529", "H 1.298 1.686 -0.699", "H 1.570 1.666 1.063", "H 0.676 3.014 0.314", "H -2.252 -1.808 -1.891", "H 3.088 -1.790 -1.576", "H 0.869 -3.085 0.817", "H 3.581 -3.146 -2.186", "H 1.391 -2.671 -2.497", "H 2.585 -1.899 0.957", "H 2.063 -2.095 2.417", "H -1.687 3.316 1.093", "H 1.332 -0.703 -0.479", "H -2.347 2.195 2.046", "H -1.124 5.263 0.493", "H -2.004 4.562 -0.559"], "the products' complex": ["C 2.222 -2.302 -1.691", "Si 2.354 -0.683 -0.778", "C 2.819 0.725 -1.901", "C 3.502 -0.828 0.684", "O -3.277 -1.899 2.475", "Si -2.338 -0.981 1.501", "O -2.234 0.569 2.024", "O -2.876 -1.064 -0.027", "O -0.828 -1.640 1.548", "O -1.420 0.371 -1.766", "F -1.451 2.985 -0.674", "O -3.689 2.439 0.826", "O -0.081 1.971 0.961", "O 0.815 -0.264 -0.213", "H 3.206 -2.607 -2.086", "H 1.864 -3.103 -1.022", "H 1.522 -2.223 -2.538", "H 3.819 0.562 -2.336", "H 2.098 0.821 -2.729", "H 2.838 1.679 -1.349", "H 3.559 0.123 1.239", "H 3.157 -1.612 1.379", "H 4.520 -1.093 0.353", "H -2.863 1.239 1.626", "H -2.400 -0.518 -0.716", "H -0.393 -1.765 2.405", "H -1.539 1.317 -1.550", "H -0.550 0.150 -1.364", "H -3.001 2.717 0.183", "H -0.784 2.543 0.081", "H -4.414 2.086 0.286", "H -0.751 1.509 1.523", "H 0.390 1.221 0.502", "H 0.353 -0.877 0.405", "H -4.149 -1.568 2.740"]}, "run_times": ["search by a learned potential (OrbMol-v2) plus a model of solvation (35 atoms): 886 s on 32 vCPUs (AMD EPYC).", "convergence of saddles, with the descents to their ends, by B3LYP-D4 in C-PCM water, in PySCF, 3 runs (35 atoms): 1,049 to 2,625 s each on 16 vCPUs (AMD EPYC).", "relaxation of the lowest candidates by B3LYP-D4 in C-PCM water, in PySCF, 2 runs (35 atoms): 561 to 578 s each on 16 vCPUs (AMD EPYC, Intel Xeon).", "vibrations by B3LYP-D4 in C-PCM water, in PySCF, 3 runs (35 atoms): 961 to 1,047 s each on 32 vCPUs (AMD EPYC).", "search by a learned potential (OrbMol-v2) plus a model of solvation, 3 runs (14 to 21 atoms): 20 to 386 s each on 16 vCPUs (AMD EPYC, Intel Xeon).", "relaxation of the lowest candidates by B3LYP-D4 in C-PCM water, in PySCF (21 atoms): 327 s on 8 vCPUs (AMD EPYC).", "vibrations by B3LYP-D4 in C-PCM water, in PySCF (21 atoms): 338 s on 16 vCPUs (AMD EPYC).", "relaxation of the lowest candidates by B3LYP-D4 in C-PCM water, in PySCF, 4 runs (3 to 15 atoms): 17 to 144 s each on 4 vCPUs (AMD EPYC).", "vibrations by B3LYP-D4 in C-PCM water, in PySCF, 4 runs (3 to 15 atoms): 7 to 264 s each on 4 vCPUs (AMD EPYC).", "search by a learned potential (OrbMol-v2) plus a model of solvation, 2 runs (3 to 9 atoms): 10 to 208 s each on 4 vCPUs (AMD EPYC).", "def2-TZVPD single points in PySCF, in four functionals in SMD water, and in ωB97M-V also in C-PCM and a vacuum, 3 runs (35 atoms): 913 to 927 s each on 8 vCPUs (AMD EPYC).", "ωB97M-V/def2-QZVPPD single point in SMD water, in PySCF, 3 runs (35 atoms): 243 to 356 s each on 32 vCPUs (AMD EPYC).", "def2-TZVPD single points in PySCF, in four functionals in SMD water, and in ωB97M-V also in C-PCM and a vacuum, 5 runs (3 to 21 atoms): 18 to 441 s each on 4 vCPUs (AMD EPYC, Intel Xeon).", "ωB97M-V/def2-QZVPPD single point in SMD water, in PySCF (21 atoms): 202 s on 8 vCPUs (AMD EPYC).", "ωB97M-V/def2-QZVPPD single point in SMD water, in PySCF (14 atoms): 96 s on 4 vCPUs (AMD EPYC)."]}